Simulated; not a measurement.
{"material": "amorphous SiO₂/largely crystalline HfO₂ with an oxide layer of 50% Dy and 50% Sr", "family": "dipole layers between amorphous silica and largely crystalline hafnia", "design": {"dopant": "Dy", "codopant": "Sr", "share": 50}, "added_cations_1e14_per_cm2": {"Dy": 3.63, "Sr": 3.63}, "method": "Learned potentials made this structure. NEP89 quenched the two films, and PET-MAD relaxed them, and then, with every mass set to 25 u, melted the middle of the stack at 5000 K, held it at 3200 K for 4.5 ps, cooled it to 1400 K in 9 ps and then to 100 K, and relaxed it. r²SCAN in our DFT code at 500 eV (PAW, Γ point, dipole correction) then relaxed it for up to 12 steps, towards 0.12 eV/Å. Atoms tagged 0 stayed where the potentials put them, and those tagged 2 moved as one body. The undoped stacks' and crystalline oxides' values were calculated beforehand in our DFT code, with the same PAW files. A threshold shift is the vacuum step of a blank, which is the same stack with a layer of HfO₂, less this stack's. The learned potential is poor for open 4f shells, so it melted Y in place of Dy, and only the DFT relaxation tells the two apart. There Dy is trivalent, with its 4f electrons held in the core, so their levels are left out of the gap.", "check_against_measurements": "This method missed its check: for six elements, differences between mean shifts were 0.32 V off, where 0.25 was allowed and predicting no change gives 0.44. That supports a large change's direction, and not its size. The other quantities are unchecked. Measured with Dy alone, in other stacks: about −0.25 V from a 1 nm cap, of which an unknown share reached the interface (Van Elshocht et al., Journal of Vacuum Science and Technology B 27, 209, 2009). Measured with Sr alone, in other stacks: the most negative of five caps of unknown dose (Kirsch et al., Applied Physics Letters, 2008), whose shifts were 0.25 to 0.6 V in size (Sivasubramani et al., VLSI Symposium 2007).", "limits": "There is no silicon channel, gate metal or fixed charge, and the layer was put at the interface by hand. The potentials have no explicit long-range electrostatics. PET-MAD's energies favour large dipoles more than r²SCAN's do, so it probably exaggerates differences between layers. The slab's free faces can set its gap. The melt's height is fixed by an assumed volume for each oxide, which the added thickness mostly repeats.", "note": "This is one small glass. Its step scatters from glass to glass by 0.6 to 1.2 V, depending on the layer, so only the mean of many is a prediction. A state's shares are as our DFT code divides it among the atoms, and another division would give other shares.", "caution": "Some of these results are doubtful; see the notes after them.", "zero_of_the_shifts": "The blank only adds HfO₂ to HfO₂, which should shift nothing, yet its vacuum step lies 0.26 ± 0.05 V from that of the stack with no layer, for an unknown cause. So the zero of these shifts is unsure by about that much, and those from the blank were mostly more negative than the measured ones.", "threshold_shift_of_all_cells_V": {"mean": -0.905, "standard_error": 0.085, "cells": 127, "mean_from_the_stack_with_no_layer": -0.65}, "r2SCAN": {"vacuum_step_hafnia_less_silica_eV": -0.603, "slab_gap_eV": 4.251, "highest_filled_state_shares": {"O": 0.95, "Si": 0.0, "Hf": 0.05, "Dy": 0.0, "Sr": 0.0}, "lowest_empty_state_shares": {"O": 0.44, "Si": 0.0, "Hf": 0.53, "Dy": 0.02, "Sr": 0.0}, "threshold_shift_V": -1.252, "largest_force_left_eV_per_angstrom": 0.046, "dopants": {"Dy": {"effective_coordination_number": 5.42, "oxygen_bond_angstrom": 2.27, "share_of_its_oxygens_on_Si": 0.39, "share_of_its_oxygens_on_Hf": 0.72}, "Sr": {"effective_coordination_number": 5.64, "oxygen_bond_angstrom": 2.496, "share_of_its_oxygens_on_Si": 0.59, "share_of_its_oxygens_on_Hf": 0.55}}, "Si_O_Si_bridges": 39, "oxygens_on_one_Si": 18, "O_O_bonds": 0}, "structure_from_the_learned_potentials": {"cell_angstrom": [10.5, 10.5, 29.0], "elements": "O O O O O O O O O O Si O O Si O Si O Si Si Si O O Si O Si Si O O O O O O O O O Si Si Si Si O O O O Si Si Si Si O O O O O O Si O Si Si Si O Si Si O O O Si O O O O O O O Hf O O Hf O O O Hf Hf O Hf O Hf Hf Hf Hf O Hf O O Hf O O O Hf Hf Hf O O O O O O O O O O O O Hf Hf O Hf Hf O O O Hf O O Hf O O O O O Hf O O O O O O Hf O O Hf O O O O Hf Dy Dy Sr Sr Sr O O Dy Dy O O O O O O Sr O O", "tags": "000000101001100110010111001110000001011111110011010100101011101010111111111211222211112211212122112222211112221211221211111121212122122122112222111111111111111111", "positions_angstrom": [[5.554, 1.892, 6.24], [6.562, 4.452, 5.732], [10.26, 9.547, 7.678], [0.335, 1.472, 8.797], [4.855, 10.169, 7.605], [3.696, 0.195, 5.264], [6.403, 0.998, 13.585], [0.95, 10.071, 5.351], [0.075, 4.749, 12.791], [6.982, 8.707, 7.706], [5.445, 3.518, 6.535], [4.283, 1.151, 15.415], [4.24, 1.284, 11.982], [2.313, 3.588, 6.168], [0.058, 5.784, 7.943], [4.812, 6.637, 9.847], [2.359, 5.805, 12.131], [0.138, 5.9, 6.329], [1.889, 1.726, 8.4], [5.506, 8.219, 15.439], [4.656, 7.613, 8.51], [1.314, 7.354, 9.595], [1.464, 5.363, 13.467], [7.769, 3.766, 9.911], [2.177, 0.62, 5.724], [10.296, 10.442, 9.006], [6.18, 3.211, 12.076], [1.49, 1.66, 11.929], [9.891, 0.402, 12.791], [8.821, 9.131, 5.647], [3.919, 3.954, 6.077], [5.776, 3.847, 8.125], [0.394, 7.495, 5.979], [2.238, 0.575, 7.333], [6.264, 9.827, 5.464], [7.45, 10.149, 10.547], [7.304, 8.705, 6.092], [2.956, 1.98, 11.237], [0.416, 6.078, 9.504], [9.713, 6.202, 10.678], [8.732, 10.415, 9.573], [6.213, 5.817, 9.908], [4.734, 7.441, 11.215], [2.575, 4.894, 10.766], [7.601, 5.665, 6.175], [6.919, 4.729, 8.929], [9.06, 3.929, 16.555], [4.068, 8.542, 14.73], [7.612, 5.646, 7.797], [3.613, 5.564, 9.749], [9.173, 5.46, 5.728], [7.782, 9.328, 11.908], [2.057, 3.175, 7.716], [10.387, 9.056, 6.135], [1.776, 9.79, 12.827], [5.102, 0.3, 6.121], [7.688, 3.606, 11.541], [5.566, 8.991, 8.471], [1.176, 4.685, 10.022], [0.747, 0.159, 11.959], [5.847, 1.616, 12.177], [7.103, 7.134, 5.638], [5.45, 8.758, 16.95], [1.957, 2.213, 5.302], [9.408, 5.838, 12.246], [1.336, 4.87, 5.818], [6.126, 9.428, 9.907], [8.828, 2.7, 12.186], [3.207, 3.541, 11.346], [0.632, 10.038, 10.429], [2.856, 1.513, 9.692], [6.776, 1.068, 10.973], [8.15, 10.117, 13.796], [1.195, 6.764, 17.334], [8.712, 4.638, 19.504], [1.288, 7.258, 22.203], [9.391, 5.467, 16.999], [9.126, 6.975, 13.341], [8.288, 5.892, 23.679], [10.038, 4.593, 23.308], [4.79, 2.009, 22.206], [4.79, 5.889, 23.675], [10.093, 2.97, 19.523], [1.286, 9.358, 16.189], [6.202, 1.875, 15.586], [10.095, 6.126, 18.917], [6.536, 9.841, 23.305], [6.541, 4.596, 23.306], [8.317, 1.957, 20.065], [6.508, 1.148, 19.403], [6.536, 8.369, 21.913], [7.576, 9.755, 19.286], [1.287, 2.007, 22.208], [1.303, 1.971, 20.116], [1.287, 8.698, 23.728], [8.286, 0.64, 23.683], [5.967, 8.493, 18.838], [9.397, 9.098, 19.74], [10.036, 9.843, 23.306], [3.039, 3.118, 21.922], [10.038, 3.119, 21.92], [8.285, 8.698, 23.725], [4.791, 3.449, 23.733], [7.456, 3.717, 16.413], [2.804, 9.513, 18.785], [5.178, 7.093, 20.026], [5.2, 3.539, 15.438], [4.784, 0.64, 23.678], [10.038, 8.368, 21.916], [3.038, 8.37, 21.916], [6.692, 8.836, 14.509], [8.287, 7.257, 22.201], [3.153, 0.812, 19.475], [1.042, 1.515, 14.998], [4.787, 7.257, 22.202], [3.039, 4.593, 23.308], [0.024, 10.308, 18.602], [1.289, 5.888, 23.676], [8.375, 7.235, 20.087], [6.899, 5.565, 19.681], [0.725, 7.647, 19.91], [9.742, 2.725, 17.502], [1.269, 8.624, 18.085], [0.799, 4.564, 19.253], [8.289, 3.45, 23.733], [5.069, 10.185, 19.42], [10.035, 5.84, 21.721], [6.552, 1.286, 17.426], [8.288, 2.006, 22.208], [4.758, 2.056, 20.108], [1.287, 3.447, 23.736], [3.03, 0.591, 21.722], [9.593, 8.059, 17.972], [3.038, 5.842, 21.722], [10.034, 0.591, 21.723], [5.791, 4.985, 16.848], [4.788, 8.697, 23.729], [6.535, 0.591, 21.722], [10.063, 2.427, 13.764], [5.606, 6.565, 15.409], [1.285, 0.638, 23.68], [6.54, 5.841, 21.718], [6.541, 3.12, 21.919], [3.036, 9.844, 23.306], [10.148, 0.488, 16.452], [3.084, 2.969, 16.006], [2.991, 6.565, 15.786], [2.499, 8.17, 11.313], [6.58, 7.12, 12.682], [3.804, 4.833, 17.14], [2.218, 4.334, 14.419], [9.994, 7.29, 15.606], [2.71, 10.252, 14.785], [6.707, 6.568, 17.956], [1.167, 6.732, 14.258], [2.928, 2.027, 17.958], [7.936, 5.092, 12.182], [5.829, 4.224, 18.782], [9.25, 9.335, 15.229], [3.272, 4.274, 19.491], [8.597, 1.391, 14.882], [9.728, 3.81, 15.09]]}, "structure_after_r2SCAN": {"cell_angstrom": [10.5, 10.5, 29.0], "elements": "O O O O O O O O O O Si O O Si O Si O Si Si Si O O Si O Si Si O O O O O O O O O Si Si Si Si O O O O Si Si Si Si O O O O O O Si O Si Si Si O Si Si O O O Si O O O O O O O Hf O O Hf O O O Hf Hf O Hf O Hf Hf Hf Hf O Hf O O Hf O O O Hf Hf Hf O O O O O O O O O O O O Hf Hf O Hf Hf O O O Hf O O Hf O O O O O Hf O O O O O O Hf O O Hf O O O O Hf Dy Dy Sr Sr Sr O O Dy Dy O O O O O O Sr O O", "tags": "000000101001100110010111001110000001011111110011010100101011101010111111111211222211112211212122112222211112221211221211111121212122122122112222111111111111111111", "positions_angstrom": [[5.554, 1.892, 6.24], [6.562, 4.452, 5.732], [10.26, 9.547, 7.678], [0.335, 1.472, 8.797], [4.855, 10.169, 7.605], [3.696, 0.195, 5.264], [6.466, 1.151, 13.443], [0.95, 10.071, 5.351], [0.092, 4.919, 12.643], [6.982, 8.707, 7.706], [5.445, 3.518, 6.535], [4.364, 1.399, 15.199], [4.256, 1.377, 11.927], [2.313, 3.588, 6.168], [0.058, 5.784, 7.943], [4.809, 6.619, 9.819], [2.403, 5.92, 12.001], [0.138, 5.9, 6.329], [1.889, 1.726, 8.4], [5.481, 8.449, 15.223], [4.656, 7.613, 8.51], [1.382, 7.388, 9.552], [1.465, 5.557, 13.314], [7.839, 3.803, 9.856], [2.177, 0.62, 5.724], [10.296, 10.442, 9.006], [6.195, 3.315, 11.952], [1.481, 1.784, 11.825], [9.927, 0.531, 12.698], [8.821, 9.131, 5.647], [3.919, 3.954, 6.077], [5.776, 3.847, 8.125], [0.394, 7.495, 5.979], [2.238, 0.575, 7.333], [6.264, 9.827, 5.464], [7.442, 10.214, 10.483], [7.304, 8.705, 6.092], [2.974, 2.062, 11.181], [0.432, 6.149, 9.476], [9.698, 6.348, 10.589], [8.721, 10.452, 9.513], [6.215, 5.811, 9.903], [4.714, 7.417, 11.183], [2.58, 4.961, 10.679], [7.601, 5.665, 6.175], [6.919, 4.729, 8.929], [9.09, 4.174, 16.333], [4.094, 8.75, 14.416], [7.612, 5.646, 7.797], [3.632, 5.541, 9.626], [9.173, 5.46, 5.728], [7.804, 9.444, 11.852], [2.057, 3.175, 7.716], [10.387, 9.056, 6.135], [1.847, 9.951, 12.747], [5.102, 0.3, 6.121], [7.72, 3.713, 11.481], [5.566, 8.991, 8.471], [1.153, 4.74, 9.999], [0.778, 0.266, 11.894], [5.864, 1.723, 12.047], [7.103, 7.134, 5.638], [5.274, 8.957, 16.734], [1.957, 2.213, 5.302], [9.4, 5.987, 12.155], [1.336, 4.87, 5.818], [6.124, 9.432, 9.903], [8.852, 2.794, 12.094], [3.216, 3.62, 11.289], [0.636, 10.053, 10.409], [2.892, 1.53, 9.659], [6.746, 1.145, 10.826], [8.191, 10.312, 13.689], [1.218, 6.99, 17.127], [8.701, 4.909, 19.267], [1.266, 7.546, 21.924], [9.41, 5.708, 16.787], [9.11, 7.117, 13.251], [8.265, 6.18, 23.4], [10.016, 4.881, 23.029], [4.768, 2.297, 21.927], [4.768, 6.177, 23.396], [10.082, 3.236, 19.287], [1.326, 9.569, 16.001], [6.274, 2.147, 15.36], [10.098, 6.374, 18.716], [6.514, 10.13, 23.026], [6.518, 4.884, 23.027], [8.303, 2.232, 19.798], [6.499, 1.423, 19.159], [6.514, 8.657, 21.634], [7.58, 10.036, 18.995], [1.265, 2.295, 21.928], [1.298, 2.244, 19.843], [1.264, 8.986, 23.449], [8.263, 0.928, 23.404], [5.952, 8.764, 18.584], [9.38, 9.369, 19.482], [10.013, 10.131, 23.027], [3.016, 3.407, 21.643], [10.016, 3.407, 21.641], [8.262, 8.987, 23.446], [4.769, 3.737, 23.454], [7.488, 3.977, 16.158], [2.844, 9.754, 18.558], [5.157, 7.37, 19.749], [5.242, 3.796, 15.173], [4.762, 0.928, 23.399], [10.016, 8.657, 21.637], [3.015, 8.658, 21.637], [6.737, 9.049, 14.411], [8.265, 7.545, 21.922], [3.147, 1.07, 19.225], [1.113, 1.721, 14.834], [4.764, 7.546, 21.922], [3.017, 4.881, 23.029], [0.08, 10.543, 18.403], [1.266, 6.176, 23.398], [8.351, 7.52, 19.812], [6.888, 5.841, 19.414], [0.745, 7.886, 19.699], [9.749, 2.971, 17.279], [1.312, 8.845, 17.905], [0.797, 4.824, 19.024], [8.266, 3.738, 23.454], [5.073, 10.462, 19.164], [10.013, 6.128, 21.442], [6.563, 1.556, 17.192], [8.266, 2.294, 21.929], [4.733, 2.338, 19.828], [1.265, 3.735, 23.457], [3.008, 0.879, 21.443], [9.635, 8.307, 17.737], [3.016, 6.13, 21.443], [10.011, 0.879, 21.444], [5.814, 5.228, 16.59], [4.765, 8.985, 23.45], [6.513, 0.879, 21.443], [10.145, 2.617, 13.624], [5.609, 6.795, 15.162], [1.262, 0.927, 23.401], [6.517, 6.129, 21.439], [6.518, 3.408, 21.64], [3.014, 10.132, 23.027], [10.213, 0.714, 16.276], [3.151, 3.199, 15.767], [2.999, 6.812, 15.584], [2.546, 8.287, 11.276], [6.579, 7.248, 12.635], [3.834, 5.069, 16.889], [2.196, 4.54, 14.282], [10.04, 7.53, 15.455], [2.787, 10.486, 14.665], [6.707, 6.839, 17.69], [1.187, 6.959, 14.04], [2.895, 2.244, 17.686], [7.948, 5.204, 12.11], [5.859, 4.476, 18.516], [9.287, 9.559, 15.118], [3.259, 4.535, 19.227], [8.657, 1.606, 14.74], [9.773, 4.04, 14.882]]}, "notes_on_the_results": {"known_limit": "Where our DFT code holds a lanthanide's 4f shell in the core, it uses pslibrary's PAW files with an added f projector. That projector was set by agreement with VASP, so a repeat in VASP isn't wholly independent. "}, "run_times": ["melt and quench of 2 cells with the learned potential PET-MAD, 64 runs (162 atoms): 2,756 to 5,917 s each on 4 vCPUs (AMD EPYC, Intel Xeon).", "r²SCAN relaxation in our DFT code, 128 runs (162 atoms): 117 to 657 s each on 16 vCPUs (AMD EPYC, Intel Xeon).", "HSE06 single point in our DFT code, 3 runs (162 atoms): 577 to 1,061 s each on 16 vCPUs (AMD EPYC, Intel Xeon)."]}